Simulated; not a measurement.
{"formula": "Li2Te2O5", "space_group": "P2_1/c", "property": "electric field gradients and quadrupole couplings", "method": {"name": "r²SCAN+rVV10", "program": "dft", "known_error": "In our tests on 74 crystals, 83 quadrupole couplings of various elements lay typically 10% from the measured ones, and within 25% four times in five, though small ones can be far off."}, "notes": ["The gradients are for atoms at rest. Vzz is the tensor's principal value of largest size. A coupling is the size of eQVzz/h, for the isotope's tabulated quadrupole moment Q (Stone, IAEA, INDC(NDS)-0833, 2021). A site's number counts its element's sites in the structure's order.", "Spin–orbit coupling is left out, which can move the gradients at and beside Te. In our tests it moved some heavy elements' by next to nothing, and Bi's in Bi₂Se₃ by over half.", "The remaining notes are on the crystal's structure and ground state.", "The gap in r²SCAN+rVV10 is typically 20 to 30% too narrow, by our tests."], "structure": {"cell": {"a": 10.273, "b": 4.66, "c": 12.115, "beta": 123.03}, "sites": [["Li", "4e", 0.075, 0.2129, 0.4883], ["Li", "4e", 0.0767, 0.6952, 0.8266], ["Te", "4e", 0.3065, 0.1873, 0.8773], ["Te", "4e", 0.3065, 0.6901, 0.6526], ["O", "4e", 0.1105, 0.2261, 0.3427], ["O", "4e", 0.1125, 0.7156, 0.0069], ["O", "4e", 0.2402, 0.6745, 0.2912], ["O", "4e", 0.244, 0.1769, 0.1726], ["O", "4e", 0.3832, 0.5085, 0.5475]], "relaxed_in": "r²SCAN+rVV10", "starting_structure": "a measured one from the Crystallography Open Database"}, "values": {"sites": {"Li1": {"Vzz_1e21_V_per_m2": -0.131, "asymmetry": 0.37, "Vzz_axis": "at 33° to its shortest bond (to O)", "isotope": "7Li", "quadrupole_coupling_size_MHz": 0.127, "highest_NQR_line_MHz": 0.065}, "Li2": {"Vzz_1e21_V_per_m2": -0.127, "asymmetry": 0.55, "Vzz_axis": "at 27° to its shortest bond (to O)", "isotope": "7Li", "quadrupole_coupling_size_MHz": 0.123, "highest_NQR_line_MHz": 0.065}, "Te1": {"Vzz_1e21_V_per_m2": -50.6, "asymmetry": 0.38}, "Te2": {"Vzz_1e21_V_per_m2": -52.0, "asymmetry": 0.5}, "O1": {"Vzz_1e21_V_per_m2": 11.0, "asymmetry": 0.05, "isotope": "17O", "quadrupole_coupling_size_MHz": 6.82, "highest_NQR_line_MHz": 2.04}, "O2": {"Vzz_1e21_V_per_m2": 12.0, "asymmetry": 0.04, "isotope": "17O", "quadrupole_coupling_size_MHz": 7.4, "highest_NQR_line_MHz": 2.22}, "O3": {"Vzz_1e21_V_per_m2": 10.9, "asymmetry": 0.57, "isotope": "17O", "quadrupole_coupling_size_MHz": 6.78, "highest_NQR_line_MHz": 1.92}, "O4": {"Vzz_1e21_V_per_m2": 10.9, "asymmetry": 0.44, "isotope": "17O", "quadrupole_coupling_size_MHz": 6.76, "highest_NQR_line_MHz": 1.96}, "O5": {"Vzz_1e21_V_per_m2": 10.3, "asymmetry": 0.33, "isotope": "17O", "quadrupole_coupling_size_MHz": 6.39, "highest_NQR_line_MHz": 1.88}}}, "ground_state": {"method": "r²SCAN+rVV10", "program": "dft", "energy_above_hull_meV_per_atom": 0, "magnetic_order": "none"}, "run_times": {"this_property": ["r²SCAN+rVV10 single point with electric field gradients (36 atoms, 72 k-points): 20 s on 16 vCPUs (AMD EPYC)."]}}